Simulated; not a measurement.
{"formula": "MgPt6Al8", "space_group": "R-3", "property": "relaxed structure and formation energy", "method": {"name": "r²SCAN", "program": "our DFT code", "known_error": "On alloys and other crystals with few anions or none in our tests, it missed measured formation enthalpies by 0.05 eV per atom and volumes by 1.5% on average. Its competing phases and elements may have used any of our builds. Put on one zero, their energies agreed within 0.13 meV per atom in nine of ten, but about one magnetic run in fifty ended in another state."}, "notes": ["A learned potential took the relaxation's first steps, and DFT finished it. No distortion of lower symmetry was looked for, except any that an order of spins or orbitals brings, so the crystal may be unstable against one.", "The values with spin–orbit coupling rest on a further run, with no atom moved. All the others leave it out. In our tests on six compounds, our DFT code and VASP differed by 0.01 eV per atom on average in the coupling's effect on the formation energy.", "The hull is built from a list of measured and predicted phases of these elements, in the same method. Most of those were relaxed by a learned potential and then loosely by DFT, which in a few left the potential's cell as it was.", "In our tests the cohesive energies of 22 transition metals missed by 0.4 eV per atom on average, and a compound carries its elements' errors in proportion.", "The states at the Fermi level are averaged over about 0.1 eV.", "A label such as Al1 counts that element's sites, in the structure's order.", "The formation energy is relative to hcp Mg, fcc Pt and fcc Al.", "Our list of phases has no other structure of this formula, so none was compared."], "structure": {"cell": {"a": 7.342, "c": 15.582}, "sites": [["Mg", "3a", 0, 0, 0], ["Pt", "18f", 0.0005, 0.3406, 0.9436], ["Al", "6c", 0, 0, 0.3335], ["Al", "18f", 0.0005, 0.3305, 0.1171]], "relaxed_in": "r²SCAN", "before_relaxation": {"source": "a calculated one from the Alexandria database", "space_group": "R-3", "cell": {"a": 7.394, "c": 15.688}, "sites": [["Mg", "3a", 0, 0, 0], ["Pt", "18f", 0.0005, 0.3412, 0.943], ["Al", "6c", 0, 0, 0.3334], ["Al", "18f", 0.001, 0.3299, 0.1169]]}}, "values": {"formation_energy_eV_per_atom": -1.052, "energy_above_hull_meV_per_atom": 6, "cohesive_energy_eV_per_atom": 5.35, "band_gap_eV": 0.0, "states_at_fermi_level_per_eV_per_atom": 0.21, "unenhanced_sommerfeld_coefficient_mJ_per_K2_per_mol_of_atoms": 0.49, "density_g_per_cm3": 9.66, "volume_Å3_per_atom": 16.16, "magnetic_order": "none", "formation_energy_with_spin_orbit_eV_per_atom": -1.032, "band_gap_with_spin_orbit_eV": 0.0, "states_at_fermi_level_with_spin_orbit_per_eV_per_atom": 0.22, "dimensions_of_bonding": 3, "is_polar": false, "nearest_neighbours_Å": {"Pt–Al": 2.49, "Mg–Pt": 2.65}, "neighbours": {"Mg": "6 Pt at 2.65 Å and 6 Al at 3.03 Å", "Pt": "7 Al at 2.49 to 2.70 Å, 1 Mg at 2.65 Å and 1 Pt at 2.93 Å", "Al1": "6 Pt (3 at 2.57 and 3 at 2.58 Å) and 6 Al (3 at 3.06 and 3 at 3.07 Å)", "Al2": "5 Pt at 2.49 to 2.70 Å, 5 Al at 2.88 to 3.07 Å and 1 Mg at 3.03 Å"}, "lowest_mixture_of_other_formulas": [{"formula": "Pt2Al3", "space_group": "P-3m1", "share_of_atoms": 0.778, "formation_energy_eV_per_atom": -1.083, "structure_is_from": "the Materials Project"}, {"formula": "Mg2Pt3Al2", "space_group": "R-3m", "share_of_atoms": 0.156, "formation_energy_eV_per_atom": -0.999, "structure_is_from": "Alexandria"}, {"formula": "MgPtAl", "space_group": "Pnma", "share_of_atoms": 0.067, "formation_energy_eV_per_atom": -0.919, "structure_is_by_analogy": true}], "energy_above_that_mixture_meV_per_atom": 6}, "notes_on_the_results": {"notes": ["The relaxed crystal is itself among the listed phases, one from Alexandria.", "No lower state came from starting with parallel spins."]}, "run_times": {"relaxation_and_ground_state": ["The learned potential PET-MAD, first guess at the structure, which DFT may not use (15 atoms): 14 s on 4 vCPUs (AMD EPYC).", "Our DFT code, r²SCAN single point, 2 runs (15 atoms): 7 s (50 k-points, spin-polarised) and 10 s (162 k-points, light settings) on 4 vCPUs (AMD EPYC).", "Our DFT code, r²SCAN single point, 3 runs (15 atoms): from 6 s (162 k-points, spin-polarised, light settings) to 10 s (448 k-points) on 16 vCPUs (AMD EPYC), summing to 24 s.", "Our DFT code, r²SCAN relaxation (15 atoms, 162 k-points, 6 steps): 10 s on 16 vCPUs (AMD EPYC).", "Our DFT code, r²SCAN single point with band energies (15 atoms, 162 k-points, bands at 172 k-points): 12 s on 16 vCPUs (AMD EPYC).", "Our DFT code, r²SCAN single point with density of states (15 atoms, 80 k-points, 640-point k-mesh for the density of states): 10 s on 16 vCPUs (AMD EPYC).", "Our DFT code, r²SCAN+SOC single point with density of states (15 atoms, 80 k-points, 640-point k-mesh for the density of states): 26 s on 16 vCPUs (AMD EPYC).", "Together these used 24 vCPU-minutes."]}}